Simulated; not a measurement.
{"film": "amorphous In–Ga–Zn oxide (In:Ga:Zn = 1:3:2)", "defect": "an oxygen vacancy", "method": "Plane-wave PAW DFT in VASP 6.6.1, with the potentials In_d, Ga_d_GW, Zn, O and H, at 450 eV, in a periodic amorphous cell of about 72 metal atoms, made self-consistent at the one k-point (¼, ¼, ¼). Each run begins with a rough one in PBEsol, which in a charged cell gives a BRMIX warning, as it starts from neutral atoms. Every run is a single point at a structure that r²SCAN relaxed in our DFT code, in a cell that a learned potential had quenched. A defect's structure is a minimum from a search about one site. It needn't be the lowest there, nor its charge the stable one. The cell has one defect for about 100 O, and a uniform background cancels any charge. Its O are matched to the perfect film's by the least movement, which also names any vacant site, and a distance from the defect is from the nearest of that site and its H. The O K edge is the absorption of X-rays by one O's 1s electron, in the dipole approximation, as the mean of three polarisations. The cell is made self-consistent, without spin, with a whole 1s electron or half of one taken from that O and from the cell, in the meta-GGA r²SCAN or LAK. With that density held, the empty levels are found at four special k-points. A line's energy is its level, plus the cost in total energy of the whole hole in the same functional, plus one constant for each method, which puts crystalline ZnO's highest peak at 537.6 eV, the median of seven published spectra, which span 1.1 eV. Lines are Gaussians, 1 eV wide at half height, and there are no vibrations or excitations of a second electron. Everything is for 528 to 548 eV. The edge is where the cross-section first reaches 0.25 Mb, the mean energy is weighted by it, and a peak is a maximum that stands out by 3% of the highest. An initial-state shift is the depth of r²SCAN's 1s level with no hole, less the mean in the perfect cell. For that, the levels of the half of the atoms that lie furthest from the defect are aligned with the perfect cell's. The O is the hydroxyl's, or at a vacancy the one within 4 Å whose level the vacancy changes most, up or down. It's compared with the O at the same site of the perfect film. A film's spectrum would be the mean over all its O. The initial-state shifts aren't corrected for the charged defect's periodic images or background. In, Ga and Zn count as bonded to O within 2.65, 2.35 and 2.5 Å, and to H within 2.45, 2.2 and 2.25, and H to O within 1.3.", "film's_making": "The film is modelled by 8 cubic, periodic and stoichiometric cells of 168 atoms, with no surface and no hydrogen of their own. A learned potential cooled each from a melt, at 10 K/ps from 1,900 to 700 K, at no pressure. r²SCAN relaxed the cells to zero pressure, though a cube keeps a shear stress of about 1 GPa, and aged them: it put a vacancy (neutral, and +2) or a proton at each O, or a hydride beside each metal atom, relaxed, undid that and relaxed again, and kept any form that was over 0.04 eV lower with no O–O or metal–metal bond. A wider search can still find lower ones. A sputtered or ALD film isn't made so, and its structure may differ.", "known_errors": "At three sites in r²SCAN with a whole hole, a 3×3×3 mesh in place of the four k-points changed the cross-section by 1% on average, and moved the edge and peaks by at most 0.1 eV, though a faint peak can come or go. No larger cell was tried, and no second code has repeated a spectrum.", "lab_check": "Six measured peaks of crystalline β-Ga₂O₃, In₂O₃ and Mg(OH)₂ were compared with our nearest ones. On the scale that we had fixed beforehand, from the highest peaks of ZnO and MgO, r²SCAN's with a whole hole were 1.0 eV off on average, or 30% of the peaks' spacing, which misses our bar of 15%. That matched different peaks of MgO, so after seeing the spectra we set the scale here on ZnO alone. On it the miss is 0.5 eV (15%) with a whole hole in either functional, which is no fresh test. Half a hole does as well on the oxides, but gives no separate first peak in the hydroxide. The heights weren't checked, and we found no measured spectrum of a film like these or of a defect.", "series": "O K edges: oxygen vacancies in amorphous In–Ga–Zn oxide (In:Ga:Zn = 1:3:2)", "cell": {"name": "cell 1, site 116", "atoms_with_no_defect": "In12 Ga36 Zn24 O96", "side_Å": 12.82, "film's_density_g/cm³": 5.48}, "charge": "+2", "metals_about_the_vacant_site_in_the_perfect_film": "InGa3", "atoms_within_4_Å_of_the_defect_or_described_below,_by_their_numbers_in_this_cell,_xyz_in_Å": "the vacant site: 0.00 0.00 0.00; Ga 34: 1.88 0.48 -0.97; O 132: 0.80 1.97 -0.71; O 136: -1.75 -0.42 -1.37; In 5: -1.46 1.68 -0.66; O 154: 2.37 -0.50 0.50; Ga 21: -0.50 -1.71 -1.73; O 163: 0.88 -0.49 -2.30; Ga 15: -1.22 0.05 2.34; O 157: -1.96 1.36 1.36; O 145: 0.55 0.34 2.78; O 137: -1.59 -1.61 1.82; Ga 46: 1.93 -0.77 2.21; O 98: 0.36 -2.98 -0.73; Zn 49: -0.52 -3.08 1.11; O 164: 1.11 -2.47 2.36; O 96: -1.31 2.16 -2.92; O 126: -1.26 3.74 0.25; In 4: -0.15 0.44 -3.94", "O": "atom 163", "is": "the most changed O within 4 Å", "neighbours_(and_how_many_O_each_metal_has)": "Ga at 1.92 Å (4 O), Ga at 1.93 Å (4 O), In at 2.14 Å (5 O)", "from_the_defect_Å": 2.51, "in_the_perfect_film": "Ga at 1.91 Å (4 O), Ga at 1.95 Å (5 O), Zn at 2.20 Å (5 O), In at 2.33 Å (6 O)", "moved_from_there_Å": 0.49, "initial-state_shift_in_r²SCAN_eV": 0.78, "of_which_the_change_from_the_perfect_film_eV": 0.43, "absorption_in_the_perfect_film": {"cross-section_in_Mb_at_every_0.5_eV_from_528_eV": {"r²SCAN, whole hole": "0.00 0.00 0.00 0.00 0.00 0.00 0.01 0.05 0.13 0.29 0.55 0.86 1.08 1.13 1.06 0.90 0.90 1.10 1.15 0.97 0.78 0.65 0.56 0.56 0.60 0.53 0.43 0.42 0.41 0.37 0.34 0.34 0.32 0.28 0.26 0.28 0.31 0.29 0.25 0.26 0.31", "r²SCAN, half a hole": "0.00 0.00 0.00 0.00 0.00 0.01 0.03 0.08 0.17 0.31 0.51 0.69 0.84 0.99 1.00 0.95 1.04 1.24 1.42 1.33 1.07 0.85 0.75 0.78 0.80 0.69 0.61 0.61 0.59 0.51 0.44 0.42 0.36 0.33 0.35 0.38 0.35 0.29 0.28 0.31 0.37", "LAK, whole hole": "0.00 0.00 0.00 0.00 0.00 0.00 0.02 0.06 0.15 0.31 0.58 0.87 1.04 1.08 1.03 0.89 0.89 1.08 1.10 0.90 0.72 0.61 0.54 0.55 0.60 0.53 0.42 0.39 0.39 0.37 0.34 0.33 0.31 0.27 0.27 0.29 0.31 0.29 0.25 0.26 0.31"}, "peaks_in_eV_(and_Mb)": {"r²SCAN, whole hole": "534.4 (1.13), 536.8 (1.17), 540.0 (0.60), 546.1 (0.32)", "r²SCAN, half a hole": "534.7 (1.02), 537.1 (1.43), 539.8 (0.81), 545.6 (0.38)", "LAK, whole hole": "534.5 (1.08), 536.8 (1.13), 540.0 (0.60), 546.0 (0.31)"}, "edge_eV": {"r²SCAN, whole hole": 532.4, "r²SCAN, half a hole": 532.31, "LAK, whole hole": 532.34}, "mean_energy_eV": {"r²SCAN, whole hole": 538.25, "r²SCAN, half a hole": 538.64, "LAK, whole hole": 538.24}}, "absorption_with_the_defect": {"cross-section_in_Mb_at_every_0.5_eV_from_528_eV": {"r²SCAN, whole hole": "0.00 0.00 0.00 0.00 0.00 0.00 0.04 0.12 0.24 0.56 0.97 1.24 1.21 0.97 0.83 0.76 0.67 0.59 0.55 0.63 0.75 0.76 0.67 0.59 0.51 0.44 0.41 0.39 0.35 0.33 0.35 0.38 0.40 0.38 0.35 0.33 0.35 0.40 0.39 0.36 0.36", "r²SCAN, half a hole": "0.00 0.00 0.00 0.00 0.00 0.01 0.05 0.14 0.30 0.52 0.81 1.06 1.13 1.09 1.10 0.99 0.82 0.70 0.72 0.87 0.96 0.90 0.82 0.74 0.65 0.60 0.55 0.48 0.44 0.43 0.45 0.48 0.48 0.43 0.39 0.40 0.44 0.44 0.41 0.38 0.40", "LAK, whole hole": "0.00 0.00 0.00 0.00 0.00 0.01 0.05 0.12 0.26 0.62 1.03 1.23 1.15 0.92 0.82 0.75 0.64 0.55 0.52 0.60 0.69 0.72 0.65 0.58 0.50 0.42 0.39 0.37 0.34 0.33 0.34 0.37 0.40 0.37 0.34 0.33 0.36 0.40 0.38 0.36 0.36"}, "peaks_in_eV_(and_Mb)": {"r²SCAN, whole hole": "533.7 (1.27), 538.3 (0.77), 544.0 (0.40), 546.6 (0.40)", "r²SCAN, half a hole": "533.9 (1.13), 538.0 (0.96), 543.7 (0.49), 546.2 (0.45)", "LAK, whole hole": "533.6 (1.24), 538.3 (0.72), 544.0 (0.40), 546.6 (0.40)"}, "edge_eV": {"r²SCAN, whole hole": 532.02, "r²SCAN, half a hole": 531.86, "LAK, whole hole": 531.97}, "mean_energy_eV": {"r²SCAN, whole hole": 538.35, "r²SCAN, half a hole": 538.58, "LAK, whole hole": 538.31}}, "change_from_the_perfect_film_eV": {"edge": {"r²SCAN, whole hole": -0.38, "r²SCAN, half a hole": -0.44, "LAK, whole hole": -0.37}, "mean energy": {"r²SCAN, whole hole": 0.1, "r²SCAN, half a hole": -0.06, "LAK, whole hole": 0.07}}, "run_times": ["r²SCAN ground state, with core levels and field gradients, in VASP, 2 runs (167 to 168 atoms): 764 to 867 s each on 16 vCPUs (AMD EPYC).", "r²SCAN single point with a core hole, and its absorption at that density, in VASP, 2 runs (167 to 168 atoms): 2,069 to 2,459 s each on 16 vCPUs (Intel Xeon).", "r²SCAN single point with half a core hole, and its absorption at that density, in VASP, 2 runs (167 to 168 atoms): 2,191 to 2,324 s each on 16 vCPUs (AMD EPYC).", "LAK single point with a core hole, and its absorption at that density, in VASP, 2 runs (167 to 168 atoms): 1,518 to 3,143 s each on 16 vCPUs (AMD EPYC).", "LAK ground state, with core levels and field gradients, in VASP, 2 runs (167 to 168 atoms): 770 to 886 s each on 16 vCPUs (AMD EPYC)."]}